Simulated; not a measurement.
{"formula": "Pu2C2I", "space_group": "C2/c", "property": "magnetic ground state among collinear orders", "method": {"name": "r²SCAN", "program": "dft", "known_error": "On compounds of Ce, Yb and the actinides in our tests, it told rightly whether a magnet has a net moment or is an antiferromagnet in 29 of 41, and gave moments to 30 of 43 that have no magnetic order."}, "notes": ["The moments are spins alone, and a site's is that within a sphere whose radius is about 0.4 of its atom's shortest bond.", "The values with spin–orbit coupling rest on a further run, with no atom moved and the spins started along c. All the others leave it out. A small change in an actinide's spin doesn't show that the coupling matters little.", "A partly filled 5f shell has several states in r²SCAN, and a calculation can end in one that is up to 0.1 eV per atom above the lowest, with another gap and another ranking of the magnetic orders. In our tests, r²SCAN's volumes for metals with moments on plutonium ran from 6% too small to 10% too large.", "The moments on plutonium are the spins alone, without the orbital moment, which opposes the spin and is usually as large or larger. The real moments on plutonium, and their order, may be quite different, and in many such metals they vanish. With five 5f electrons plutonium's real moment is about 1 μB at most, and with six it is zero, so a larger spin here doesn't mean a larger real moment.", "The fillings of the 5f orbitals in these states weren't compared, so some of the difference between them may not be a coupling of the spins.", "r²SCAN puts the filled 5f levels of plutonium too high and the empty ones too low, so the real gap may be much wider than r²SCAN's."], "caution": "Some of these results are doubtful; see the notes after them.", "structure": {"cell": {"a": 15.499, "b": 4.187, "c": 6.577, "beta": 99.32}, "sites": [["Pu", "8f", 0.1606, 0.1887, 0.1528], ["C", "8f", 0.2248, 0.3737, 0.5241], ["I", "4e", 0, 0.7135, 0.25]], "relaxed_in": "r²SCAN", "starting_structure": "a calculated one from the Alexandria database"}, "values": {"magnetic_order": "antiferromagnetic", "kind_of_order_is_decided_in_this_method": true, "net_moment_μB_per_formula_unit": 0.0, "site_moments_μB": {"Pu": [4.34, -4.34], "C": [0.04, -0.04, 0.0]}, "with_spin_orbit": {"sizes_of_spin_moments_μB": {"Pu": 4.11}}, "without_it_on_the_same_k_points": {"sizes_of_spin_moments_μB": {"Pu": 4.34}}, "list_of_orders": [{"order": "spins opposed in half of the Pu–Pu pairs at 3.54 Å, none at 3.66 Å, all at 5.33 Å, all at 6.64 Å, all at 6.67 Å, half at 6.75 Å and none at 6.78 Å", "energy_meV_per_magnetic_atom": -92}, {"order": "the ground state's order (spins opposed in half of the Pu–Pu pairs at 3.54 Å, none at 3.66 Å, none at 5.33 Å, all at 6.64 Å, none at 6.67 Å, half at 6.75 Å and all at 6.78 Å)", "energy_meV_per_magnetic_atom": -92}, {"order": "spins opposed in all of the Pu–Pu pairs at 3.54 Å, none at 3.66 Å, none at 5.33 Å, none at 6.64 Å, none at 6.67 Å, all at 6.75 Å and none at 6.78 Å", "energy_meV_per_magnetic_atom": -54}, {"order": "spins opposed in all of the Pu–Pu pairs at 3.54 Å, none at 3.66 Å, all at 5.33 Å, none at 6.64 Å, all at 6.67 Å, all at 6.75 Å and all at 6.78 Å", "energy_meV_per_magnetic_atom": -54}, {"order": "parallel spins", "energy_meV_per_magnetic_atom": 0}]}, "ground_state": {"method": "r²SCAN", "program": "dft", "energy_above_hull_meV_per_atom": 0}, "notes_on_the_results": {"notes": ["By their coarse meshes of k-points, the list's energies can be several meV off.", "One compound that might be among its lowest competing phases, Pu₇C₃I₁₀ (structure by analogy, space group P-1, with 40 atoms in its primitive cell), went uncalculated, so the energy above the hull may be too low.", "Spins are opposed in half of the Pu–Pu pairs at 3.54 Å and in none at 3.65 Å. The spins form (110) layers 1.2 to 1.4 Å apart, three up and three down. The pairs that I bridges at over 140° are Pu–I–Pu at 6.66 Å (166°), all parallel; and Pu–I–Pu at 6.78 Å (177°), all opposed.", "This is the lowest state found from 12 collinear starts. The list's distances and energies, per Pu, are from rougher runs with fewer k-points, on the structure relaxed from parallel spins. With the two compared states relaxed and with the full k-points, this state lies 96 meV per Pu below parallel spins. The order that is lowest in the list has no final run to set against this one, so the pattern of the opposed spins is in doubt. The list leaves out further states, from −35 up.", "In its magnetic order, a distortion shifts atoms by up to 0.01 Å, which is averaged out in the structure that is given."]}}